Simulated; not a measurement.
{"formula": "Sc5Ge3", "space_group": "I4/mcm", "property": "electric field gradients and quadrupole couplings", "method": {"name": "r²SCAN", "program": "dft", "known_error": "In our tests on 74 crystals, none a known magnet or with a U, 83 quadrupole couplings lay typically 10% from the measured ones, but small ones can be far off, and in four salts with nearly degenerate d orbitals Fe's Mössbauer splittings were mostly 1.6 to 3 times too large."}, "notes": ["The gradients are for atoms at rest. Vzz is the tensor's principal value of largest size. A coupling is the size of eQVzz/h, for the isotope's tabulated quadrupole moment Q (Stone, IAEA, INDC(NDS)-0833, 2021). A site's number counts its element's sites in the structure's order.", "The gradients are those of the magnetic state, whose order, uneven filling of the orbitals or slight distortion can give a site a gradient or an asymmetry that the structure's symmetry forbids. Where it makes a site's atoms differ, the largest is given. An NQR line leaves out the hyperfine field of that order, which would split it."], "caution": "Some of these results are doubtful; see the notes after them.", "values": {"sites": {"Sc1": {"Vzz_1e21_V_per_m2": 5.71, "asymmetry": 0.0, "Vzz_axis": "along c (towards a neighbouring Ge)", "isotope": "45Sc", "quadrupole_coupling_size_MHz": 30.4, "highest_NQR_line_MHz": 6.5}, "Sc2": {"Vzz_1e21_V_per_m2": -1.35, "asymmetry": 0.8, "Vzz_axis": "towards a neighbouring Ge", "isotope": "45Sc", "quadrupole_coupling_size_MHz": 7.17, "highest_NQR_line_MHz": 1.43}, "Ge1": {"Vzz_1e21_V_per_m2": 0.63, "asymmetry": 0.0, "isotope": "73Ge", "quadrupole_coupling_size_MHz": 3.01, "highest_NQR_line_MHz": 0.501}, "Ge2": {"Vzz_1e21_V_per_m2": 6.57, "asymmetry": 0.58, "isotope": "73Ge", "quadrupole_coupling_size_MHz": 31.1, "highest_NQR_line_MHz": 5.05}}}, "structure": {"cell": {"a": 7.21, "c": 12.445}, "sites": [["Sc", "4c", 0, 0, 0], ["Sc", "16l", 0.1601, 0.6601, 0.147], ["Ge", "4a", 0, 0, 0.25], ["Ge", "8h", 0.3586, 0.8586, 0]], "relaxed_in": "r²SCAN", "starting_structure": "a calculated one from the Alexandria database"}, "ground_state": {"method": "r²SCAN", "program": "dft", "energy_above_hull_meV_per_atom": 90, "magnetic_order": "ferromagnetic", "kind_of_order_is_decided_in_this_method": false}, "notes_on_the_results": {"notes": ["At Ge1 and Ge2, a coarser mesh of k-points may change the gradient by up to a quarter, or by 0.04 × 10²¹ V/m² where it is small.", "Where the asymmetry is near 1, Vzz's sign and axis say little.", "The remaining notes are on the crystal's structure and ground state.", "The crystal lies 90 meV per atom above another structure of this formula, one from the Materials Project in space group P6_3/mcm.", "The magnetic order is undecided, since a rougher run with opposed spins, which are slight within the atomic spheres, ended near or below parallel spins and wasn't followed up. DFT often gives a metal weak moments that the real one lacks, so this one's may not be real."]}, "run_times": {"this_property": ["r²SCAN single point with electric field gradients, 2 runs (16 atoms, spin-polarised): 37 s (288 k-points) and 46 s (600 k-points) on 16 vCPUs (AMD EPYC)."]}}